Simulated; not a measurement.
{"material": "amorphous B₅₄N₄₆ at 2.716 g/cm³", "nominal_atomic_percent": {"B": 54.0, "N": 46.0}, "how_its_cells_were_made": "Learned potentials (NEPs) cooled 6 melts of about 100 atoms (starting temperature 4500 to 5200 K) at 39 to 180 K/ps, at the stated density. Of several coolings of each, the amorphous one of lowest energy was annealed by the learned potential PET-MAD. The amorphous ones were 4 from NEP89. VASP, in r²SCAN+rVV10 without spin, then relaxed each glass's atoms at 0 K. Springs hindered gas molecules from forming while it was hot. The density is an input. So fast a quench leaves far more dangling bonds than a real film has, and the composition may really crystallise or unmix.", "cell": "Number 3 of 4. One cell's values scatter about the glass's.", "atoms_in_the_cell": {"B": 54, "N": 46}, "structure": {"method": "A learned potential's quench, last relaxed in r²SCAN+rVV10 by our DFT code.", "cubic_cell_side_angstrom": 9.089, "positions_angstrom": {"B": [[3.64, 5.32, 6.31], [6.22, 0.74, 1.46], [5.55, 2.46, 4.27], [3.7, 4.29, 8.91], [0.24, 4.05, 7.04], [6.36, 0.08, 7.14], [7.35, 5.29, 0.92], [8.98, 3.05, 2.55], [7.18, 6.98, 6.34], [7.87, 2.71, 4.68], [6.04, 4.29, 4.79], [1.84, 8.94, 6.25], [7.22, 7.27, 3.9], [7.36, 2.86, 1.86], [8.2, 8.27, 1.71], [2.95, 1.91, 4.96], [4.99, 8.58, 4.97], [5.67, 2.0, 8.05], [8.82, 8.63, 7.23], [5.61, 5.58, 8.17], [0.14, 4.83, 2.87], [3.76, 4.33, 3.84], [2.23, 2.72, 7.03], [3.91, 0.87, 0.84], [0.65, 0.99, 4.1], [7.28, 0.38, 4.46], [3.26, 6.23, 8.81], [4.72, 7.76, 1.17], [2.78, 8.15, 8.62], [0.12, 7.82, 4.96], [2.37, 8.64, 3.99], [3.46, 2.65, 0.03], [1.53, 9.02, 1.61], [1.21, 3.48, 4.68], [2.41, 5.44, 2.07], [6.18, 4.21, 3.24], [0.45, 7.08, 2.69], [8.57, 5.26, 5.3], [0.96, 2.86, 0.37], [4.92, 2.65, 2.42], [4.0, 6.9, 3.31], [1.37, 6.5, 6.94], [1.88, 6.0, 4.51], [1.64, 0.83, 8.42], [3.93, 0.89, 7.11], [7.08, 3.46, 6.79], [8.52, 2.75, 8.9], [4.78, 3.04, 5.85], [2.33, 2.18, 2.49], [4.83, 5.31, 1.56], [8.05, 5.79, 7.84], [7.98, 1.06, 8.96], [0.65, 6.52, 0.54], [7.71, 4.41, 2.36]], "N": [[3.78, 8.08, 4.15], [4.44, 4.52, 5.31], [3.29, 5.21, 0.9], [0.58, 7.95, 1.41], [2.44, 6.01, 5.96], [5.75, 3.05, 7.05], [6.31, 8.35, 4.35], [8.38, 6.0, 0.1], [2.46, 0.16, 0.54], [1.72, 0.64, 2.86], [4.01, 7.46, 9.04], [2.66, 0.04, 7.39], [8.0, 7.27, 2.73], [5.93, 5.27, 0.45], [0.78, 7.92, 6.36], [2.98, 5.64, 3.47], [7.46, 8.25, 6.92], [4.82, 6.7, 2.18], [8.18, 3.43, 7.68], [4.08, 5.29, 7.79], [0.15, 2.5, 4.11], [0.17, 0.47, 8.19], [2.0, 0.67, 5.05], [1.81, 6.75, 8.46], [7.47, 4.03, 5.42], [2.04, 2.37, 8.49], [6.68, 5.92, 7.24], [6.87, 1.73, 4.53], [4.8, 4.2, 2.6], [1.26, 3.36, 6.27], [6.14, 2.18, 1.64], [7.56, 0.25, 1.15], [5.05, 0.08, 6.36], [8.69, 0.06, 4.51], [4.34, 1.54, 8.5], [3.45, 2.2, 6.31], [7.97, 6.65, 5.09], [3.59, 2.15, 1.62], [1.01, 5.75, 1.93], [6.71, 1.04, 8.1], [0.1, 5.51, 6.86], [4.98, 0.03, 1.43], [0.68, 4.93, 4.35], [1.25, 7.38, 4.0], [1.15, 2.76, 1.75], [2.61, 3.01, 3.97]]}}, "density": {"method": "It's an input.", "g_per_cm3": 2.72}, "pressure": {"method": "The static pressure at that density, in r²SCAN+rVV10 by our DFT code.", "known_error": "It was within 1.5 GPa of VASP's in 19 films. It depends on the quench, and isn't a prediction of a deposited film's stress.", "gpa": -4.1}, "thermal_conductivity": {"method": "Calculated by the harmonic theory of Allen and Feldman, in r²SCAN+rVV10 without spin, by our plane-wave PAW DFT code. That relaxed the cell's atoms again at its volume, to 0.003 eV/Å, and found its force constants by perturbation theory, at 500 eV and the k-point (¼, ¼, ¼). They were interpolated to 4×4×4 wavevectors, with the long-ranged forces of the Born charges. A mode's diffusivity sums its couplings to the others by the heat flux, and we gave that sum's delta function a Gaussian's standard deviation of 2.4 meV, which is four spacings of the lower half of the modes. The modes have Bose–Einstein statistics, and the structure is frozen at every temperature. Anharmonicity, the long free paths of sound waves, any electrons' heat and a film's interfaces are left out.", "known_error": "It failed its check, and can read far too low. For 17 films of silicon nitride, silicon and carbon at room temperature, it gave a median 0.7 of the measured value, and 0.4 to 1.0 for eight in ten. It told them apart no better than one constant does. Hydrogenated silicon came out at a third of the measured value, and a bulk diamond-like carbon at under a tenth. Three carbon films read 0.8 to 1.5 at room temperature, and 0.4 to 0.9 at 100 K.", "cautions": ["Some of these results are doubtful; see the notes after them."], "at_300_k_w_per_m_k": 1.85, "along_x_y_and_z_at_300_k_w_per_m_k": [2.1, 1.59, 1.86], "by_temperature_w_per_m_k": {"100 K": 0.422, "150 K": 0.8, "200 K": 1.19, "250 K": 1.55, "300 K": 1.85, "400 K": 2.3, "500 K": 2.6, "600 K": 2.8}, "notes_on_the_results": {"cautions": ["In this cell, halving or doubling the Gaussian changes the value at 100 K by 32%."]}}, "dielectric_response": {"method": "Perturbation theory in r²SCAN+rVV10 by our DFT code, on a shifted 2×2×2 mesh, with the ions' part from the harmonic modes at Γ. One soft mode can dominate that part in a cell.", "known_error": "These weren't checked against measurements, and defect levels in a quenched cell's gap can inflate them. In 16 cells the electronic constant was a median 7% above that of a method in VASP, and the static one 11%.", "electronic_dielectric_constant": 5.75, "static_dielectric_constant": 12.4, "mean_born_charges_e": {"B": 1.89, "N": -2.22}}, "notes_on_the_results": {"remarks": ["2 of the 6 melts ended with crystallites or stacked layers, and are left out."]}, "run_times": ["r²SCAN+rVV10 relaxation, perturbation theory with a field and Allen–Feldman sums in our DFT code (100 atoms): 399 s on 16 vCPUs (AMD EPYC)."]}